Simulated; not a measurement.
{"formula": "CsIO3", "space_group": "R3m", "property": "the gap in a hybrid that is tuned to an exact condition in this crystal", "method": {"name": "an optimally tuned hybrid, starting from the crystal as relaxed in r²SCAN", "program": "Our DFT code; Quantum ESPRESSO 7.5 and the patched development version 8.0dev_s227 for the tuning; Wannier90 4.0.3", "run_in": "an optimally tuned hybrid with spin–orbit coupling", "in_general": "It is a PBE-based variant of Wing et al.'s hybrid (arXiv:2012.03278). Exact exchange has a share 1/ε∞ at long range. At short range it is tuned until removing an electron from a valence Wannier function costs its level's depth. Elements beyond Ni bring spin–orbit coupling. On 16 simple solids' measured cells, ours missed measured gaps by 0.13 eV on average, 0.4 at worst, allowing for omitted zero-point motion. Quantum ESPRESSO gives the energies, Wannier90 the function, pydefect the images' term and our DFT code the bands. Our own scripts find the share and the function's level and spread, and take spin–orbit coupling and off-mesh edges from a simpler hybrid.", "caveats": ["With r²SCAN's permittivity in place of a hybrid's, this version's gaps lay 0.1 eV under the published method's on average in 16 solids, and 0.3 eV under at most."]}, "notes": ["The crystal as relaxed in r²SCAN was calculated, with no atom moved, in a hybrid based on PBE whose share of exact exchange changes smoothly with the distance between electrons, from one value to another, and is half-way at 1.3 Å. That distance, set by a range parameter of 0.2 per bohr, is held fixed. Quantum ESPRESSO and Wannier90 tuned the share, and our DFT code gave the bands."], "values": {"band_gap_by_the_optimally_tuned_hybrid_in_eV": 5.15, "excess_of_the_least_direct_gap_over_the_band_gap_by_the_optimally_tuned_hybrid_in_eV": 0, "tuned_share_of_exact_exchange_at_short_range_in_%": 26.5, "spread_of_the_Wannier_function_that_it's_tuned_on_in_Å²": 2.63}, "structure": {"cell": {"a": 6.632, "c": 8.122}, "sites": [["Cs", "3a", 0, 0, 0], ["I", "3a", 0, 0, 0.4823], ["O", "9b", 0.1399, 0.8601, 0.3787]], "relaxed_in": "r²SCAN", "starting_structure": "a calculated one from the Open Quantum Materials Database"}, "notes_on_the_results": {"notes": ["At long range the share is 31.4%, the inverse of the electronic permittivity, which by perturbation theory in r²SCAN is 3.19, the mean of the principal values 2.92, 3.32 and 3.32.", "The share at short range was tuned on a Wannier function of the topmost isolated valence bands (6 per formula unit), the one whose mean level was highest in a first trial. Its centre is 0.35 Å from O, and its spread is 2.63 Å².", "In exact theory, taking an electron out of the highest filled level costs just that level's depth. A solid's bands are too spread out to show whether a hybrid obeys this, so it is asked of the function. In a cell of 20 atoms, with 0.88 eV added for the hole's periodic images, taking the electron out cost 0.19 eV more than the depth at a share of 21%, and 0.23 eV less than the depth at a share of 33%. A straight line through those gives the tuned share, 26.5%. An error of a tenth in the images' term would move that by 2.5 points.", "Band gap in the tuned hybrid, with spin–orbit coupling: 5.15 eV, direct, at a point near k = (0.01, 0.95, 0.5). Without the coupling the band gap is 5.36 eV. Here k is in the reciprocal axes of the conventional cell."]}, "run_times": {"this_calculation": ["Our DFT code, r²SCAN DFPT permittivity and Born charges with their ground state (5 atoms, 108 k-points, further k-points of its own for the field's response): 15 s on 4 vCPUs (AMD EPYC).", "pydefect, image-charge correction: 2 s on 4 vCPUs (Intel Xeon).", "Our DFT code, PBE-based global hybrid single point with band energies (5 atoms, 54 k-points, bands at 1 k-point): 12 s on 16 vCPUs (Intel Xeon).", "Our DFT code, range-separated hybrid single point (5 atoms, 54 k-points): 8 s on 16 vCPUs (AMD EPYC).", "Our DFT code, PBE-based global hybrid+SOC single point with band energies (5 atoms, 54 k-points, bands at 1 k-point): 64 s on 16 vCPUs (AMD EPYC)."]}}